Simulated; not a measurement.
{"formula": "Ca5N2S2", "space_group": "C2/m", "property": "lattice thermal conductivity", "of": {"temperature_K": 300}, "method": {"name": "the phonons' Boltzmann equation with three-phonon, four-phonon and isotope scattering, and wave-like tunnelling between branches, on forces from r²SCAN", "program": "The DFT code, phono3py 4.13 and FourPhonon 1.3, with our own scripts for the force constants", "known_error": "In our test of r²SCAN near 300 K on 44 crystals that are bonded in three dimensions, it lay typically 13% above single crystals' measured values and 50% above polycrystals', and one in ten was off by a factor of 2."}, "notes": ["The crystal is taken as perfectly ordered, and any mixing of its elements on one kind of site, as in a solid solution, would usually lower the conductivity, and greatly if their masses differ widely.", "The conductivity is a mean over directions, for the perfect lattice as it is at 0 K, whether or not that survives to this temperature.", "The force constants were fitted to the forces in 158 randomly displaced supercells, with Born charges found by perturbation theory with r²SCAN.", "The strongest bonds set the cubic forces' share, which says little of a loosely held atom.", "The carriers' medians are weighted by the heat that each mode carries, and that of the free path needn't be the product of the other two. These medians follow whichever modes still carry the heat, so more scattering can raise them.", "Branches are counted from the lowest at each wavevector.", "The phonons' mesh has 1,170 wavevectors, and a listed mode's share of the heat is that of all its equivalent wavevectors together. The modes nearest Γ also stand for the longer waves that the mesh misses, so their shares, and those of the lowest frequencies, depend on the mesh.", "Tunnelling between branches is in the conductivity, and is left out of the shares of the heat and of the medians.", "An element's sites are numbered in the order in which the structure lists them.", "Wavevectors q are in the reciprocal axes of the conventional cell.", "The remaining notes are on the crystal's structure and ground state.", "The gap in r²SCAN is typically 20 to 30% too narrow, by our tests."], "values": {"conductivity_W_per_m_K": 4.0, "conductivity_by_axis_W_per_m_K": {"a": 4.0, "b": 4.6, "c": 3.5}, "isotopically_pure_conductivity_W_per_m_K": 4.0, "conductivity_in_100_nm_grains_W_per_m_K": 2.9, "conductivity_by_axis_within_one_100_nm_grain_W_per_m_K": {"a": 2.8, "b": 3.2, "c": 2.6}, "frequency_below_which_heat_is_carried_in_100_nm_grains_cm-1": {"50%": 88, "90%": 246}, "percent_of_heat_by_the_lowest_three_branches_in_100_nm_grains": 60, "lattice_thermal_diffusivity_mm2_per_s": 2.3, "isochoric_heat_capacity_MJ_per_m3_K": 1.78, "heat_carriers": {"median_free_path_nm": 30, "median_speed_km_per_s": 3.8, "median_lifetime_ps": 6.2, "percent_of_heat_capacity_that_carries_half_the_heat": 0.69}, "frequency_below_which_heat_is_carried_cm-1": {"50%": 65, "90%": 213}, "percent_of_heat_by_frequency_cm-1": {"0 to 50": 37, "50 to 100": 32, "100 to 150": 12, "150 to 200": 8, "200 to 250": 5, "250 to 300": 3, "over 300": 4}, "percent_of_heat_by_branch": {"1": 15, "2": 37, "3": 20, "4": 4, "5": 2, "6": 3, "7 to 27": 19}, "modes_that_carry_the_most_heat": [{"branch": 2, "at": "q = (0, 1/13, 0)", "equivalent_wavevectors": 2, "frequency_cm-1": 25, "speed_km_per_s": 4.5, "lifetime_ps": 140, "percent_of_heat": 5.5}, {"branch": 2, "at": "q = (1/5, 0, 0)", "equivalent_wavevectors": 2, "frequency_cm-1": 28, "speed_km_per_s": 4.4, "lifetime_ps": 100, "percent_of_heat": 3.9}, {"branch": 2, "at": "q = (0, 0, 1/9)", "equivalent_wavevectors": 2, "frequency_cm-1": 25, "speed_km_per_s": 4.3, "lifetime_ps": 71, "percent_of_heat": 2.5}, {"branch": 3, "at": "q = (1/5, 0, −1/9)", "equivalent_wavevectors": 2, "frequency_cm-1": 37, "speed_km_per_s": 6.6, "lifetime_ps": 27, "percent_of_heat": 2.1}, {"branch": 3, "at": "q = (0, 1/13, 0)", "equivalent_wavevectors": 2, "frequency_cm-1": 37, "speed_km_per_s": 6.5, "lifetime_ps": 22, "percent_of_heat": 1.8}, {"branch": 3, "at": "q = (0, 1/13, 1/9)", "equivalent_wavevectors": 4, "frequency_cm-1": 57, "speed_km_per_s": 6.9, "lifetime_ps": 11, "percent_of_heat": 1.8}, {"branch": 3, "at": "q = (1/5, 1/13, −1/9)", "equivalent_wavevectors": 4, "frequency_cm-1": 54, "speed_km_per_s": 6.7, "lifetime_ps": 12, "percent_of_heat": 1.8}, {"branch": 1, "at": "q = (1/5, 1/13, −1/9)", "equivalent_wavevectors": 4, "frequency_cm-1": 26, "speed_km_per_s": 3.7, "lifetime_ps": 34, "percent_of_heat": 1.5}], "heat_capacity_weighted_anharmonic_linewidth_percent_of_frequency": 3.2, "cubic_forces_at_classical_thermal_displacements_percent_of_harmonic": 16, "four_phonon_percent_of_heat_carrying_phonons_scattering": 11, "tunnelling_percent_of_conductivity": 10}, "structure": {"cell": {"a": 13.064, "b": 4.607, "c": 7.53, "beta": 124.93}, "sites": [["Ca", "2a", 0, 0, 0], ["Ca", "4i", 0.1191, 0, 0.7338], ["Ca", "4i", 0.3518, 0, 0.6208], ["N", "4i", 0.1126, 0, 0.4173], ["S", "4i", 0.3768, 0, 0.0327]], "relaxed_in": "r²SCAN", "starting_structure": "a calculated one from the Alexandria database"}, "ground_state": {"method": "r²SCAN", "program": "dft", "energy_above_hull_meV_per_atom": 63, "magnetic_order": "none"}, "notes_on_the_results": {"notes": ["The conductivity would be 14% higher without four-phonon scattering, and unchanged in the relaxation-time approximation.", "Our own correction for the longest sound waves, which phono3py's mesh samples poorly, gives 13% of the conductivity.", "The grains' walls are taken to scatter every phonon. The conductivity in grains includes 0.41 W/(m K) of tunnelling, which was calculated again with the walls' scattering added to the modes' widths. The values by axis within one grain include tunnelling.", "Tunnelling isn't calculated again for the mean values without four-phonon scattering and with one isotope of each element, but is held at 0.41 W/(m K).", "By the fitted force constants, the lowest optical mode at Γ is 102 cm⁻¹, with 90% of its kinetic energy on Ca (44% on Ca1 and 30% on Ca2); and the lowest mode of the waves that double the cell, at q = (1, 0, 1/2), is 64 cm⁻¹, with 87% of its kinetic energy on Ca (43% on Ca3 and 43% on Ca1). A mode can be low because its atoms are heavy, so these shares needn't show which atom is held most loosely.", "A separate calculation of its harmonic spectrum, by frozen waves, found no imaginary mode at its own wavevectors."]}, "run_times": {"this_property": ["Drawing of randomly displaced supercells: 2 s on 4 vCPUs (Intel Xeon).", "r²SCAN single point, 104 runs: from 7 s (45 atoms, 8 k-points) to 21 s (45 atoms, 18 k-points) on 16 vCPUs (AMD EPYC), summing to 21 min.", "r²SCAN single point, 58 runs: from 11 s (27 atoms, 12 k-points) to 31 s (45 atoms, 6 k-points) on 4 vCPUs, summing to 18 min.", "r²SCAN DFPT permittivity and Born charges with their ground state (9 atoms, 72 k-points, further k-points of its own for the field's response): 19 s on 16 vCPUs (AMD EPYC).", "phono3py and FourPhonon, phonon Boltzmann transport with three-phonon scattering and randomly sampled four-phonon processes, after a fit of force constants to given forces (9 atoms, 1,170 three-phonon q-points): 7.9 min on 16 vCPUs (AMD EPYC).", "Together these used 8.9 vCPU-hours."]}}